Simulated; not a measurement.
{"formula": "Sr2Pt4Ga3P", "space_group": "P-4m2", "property": "optical response and colour of a metal", "method": {"name": "r²SCAN", "program": "dft", "known_error": "In our tests on 21 metals, its reflectance near 633 nm missed the measured one by 4 percentage points in the median, but by 19 to 28 in copper, TiN and AuAl₂, and in an earlier test by 38 in VN."}, "notes": ["The spectrum is that of independent particles, without local fields or spin–orbit coupling. The free electrons' damping isn't calculated, but taken as 0.1 eV. The transitions between bands are smeared by 0.1 eV, and their lifetimes, which would smooth peaks and dips, are left out.", "A reflectance is a flat surface's at normal incidence, and the colour is that of its mirror reflection in daylight. They and ε are means over polarisations. The film is free-standing and has that mean ε, and the sunlight is AM1.5G. The sphere is far smaller than the wavelength, and a value for a range is a mean over photon energy.", "The lowest plasmon is taken as the first energy at which ε₁ rises through zero with an ε₂ under 2, or under 5 if that zero is sharp. The strongest peak of energy loss can lie far higher. Over 8 eV ε₁ often grazes zero, so the plasmon can be many eV wide, and another zero could have counted. Its energy hasn't been tested against measurement."], "values": {"unscreened_plasma_energy_of_free_electrons_eV": 4.33, "least_unscreened_plasma_energy_over_polarisations_eV": 2.61, "polarisation_of_plasmon_and_onset": "across c", "lowest_plasmon_eV": 12.36, "interband_onset_eV": null, "reflectance_percent": {"450 nm": 50, "550 nm": 59, "633 nm": 64, "650 nm": 63}, "permittivity_at_633_nm": {"ε1": -9.0, "ε2": 17}, "interband_ε2": {"0.5 eV": 38, "0.75 eV": 42, "1 eV": 30, "1.25 eV": 32, "1.5 eV": 30, "2 eV": 16, "3 eV": 7.9, "5 eV": 4.8}, "plasmonic_quality_−ε1/ε2_at_633_nm": 0.52, "colour_CIELAB": {"L*": 82, "a*": 1, "b*": 8, "C*": 8}, "sunlight_absorbed_by_an_opaque_piece_percent": 38, "daylight_through_a_10_nm_film_percent": 31, "width_of_hyperbolic_range_eV": 0.0, "absorption_of_a_small_sphere_in_water_um2_per_um3": {"400 to 700 nm": 24, "700 to 1350 nm": 4.6}, "mean_interband_ε2_from_800_to_2500_nm": 34}, "structure": {"cell": {"a": 4.426, "c": 9.874}, "sites": [["Sr", "2g", 0, 0.5, 0.2542], ["Pt", "1a", 0, 0, 0], ["Pt", "1b", 0.5, 0.5, 0], ["Pt", "2g", 0, 0.5, 0.6141], ["Ga", "1c", 0.5, 0.5, 0.5], ["Ga", "2g", 0, 0.5, 0.8731], ["P", "1d", 0, 0, 0.5]], "relaxed_in": "r²SCAN", "starting_structure": "a calculated one from the Alexandria database"}, "ground_state": {"method": "r²SCAN", "program": "dft", "energy_above_hull_meV_per_atom": 64, "magnetic_order": "none"}, "notes_on_the_results": {"notes": ["The free electrons' plasma energy is 4.33 eV (5.0 across c and 2.6 along c). The plasmon is given for light polarised across c, where the crystal conducts best. That polarisation's ε₁ first rises through zero at 4.63 eV, but with an ε₂ of 4.7 that is too damped to count as a plasmon. With such a loss a zero counts only if its width is under a fifth of its energy, and this one's width is 3.22 eV. The lowest zero that is sharp, or has little loss, is the plasmon at 12.36 eV.", "Up to 8 eV, the mean ε₂ of the transitions between bands has a local peak of 6.9 at 6.0 eV. For light polarised across c, the ε₂ of the transitions between bands is already over 1 at 0.3 eV, the lowest energy that is looked at, so no onset is given. A clear window, in which it stays under 1 just above the plasmon, is looked for only where the plasmon lies under 5 eV.", "Between 0.5 and 5 eV, a small sphere of it in water absorbs with its most prominent peak at 4.44 eV, where its cross-section for each volume is 63 μm² per μm³ and ε is −0.50 + 5.1i for the polarisation that absorbs most. The sphere's plasmon needs ε₁ near −3.5 and a small ε₂.", "From 3.50 eV to 4.63 eV, ε₁ is negative for one polarisation and positive for another, and that is the widest of several such stretches. But to count as hyperbolic it has to be larger in size than ε₂ in both, and no such range is 0.05 eV wide. Within that stretch it comes nearest at 3.81 eV, where ε is −1.3 + 6.2i across c and 1.1 + 5.3i along c."]}, "run_times": {"this_property": ["r²SCAN single point with independent-particle optics (10 atoms, 294 k-points, 147-point k-mesh for the optics, 160 bands, k·p interpolation between the k-points): 94 s on 4 vCPUs (AMD EPYC)."]}}